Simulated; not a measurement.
{"formula": "Rb2RhCl2F4", "space_group": "I4/mmm", "property": "band gap", "method": {"name": "HSE06, without phonons or spin–orbit coupling", "program": "dft", "known_error": "In our one test on a magnet of a 4d or 5d metal HSE06's gap was about 2 eV wider than the measured one, and in 44 magnetic insulators of 3d metals it missed by 0.7 eV on average."}, "notes": ["An atomic sphere holds only a third to three quarters of a 4d or 5d ion's spin.", "Coordinates of k are in the reciprocal axes of the conventional cell.", "The remaining notes are on the crystal's structure and ground state.", "r²SCAN can choose the wrong magnetic order, or give one to a crystal that really has none."], "caution": "The crystal's structure or ground state is in some doubt; see the notes after the results.", "values": {"band_gap_eV": 1.98, "gap_type": "direct", "valence_top_at": "zone-boundary point k = (0, 0, 1)", "conduction_bottom_at": "zone-boundary point k = (0, 0, 1)", "least_direct_gap_eV": 1.98, "sizes_of_the_largest_moments_within_atomic_spheres_μB": {"Rh": 0.64}}, "structure": {"cell": {"a": 6.669, "c": 8.405}, "sites": [["Rb", "4d", 0, 0.5, 0.25], ["Rh", "2a", 0, 0, 0], ["Cl", "4e", 0, 0, 0.2775], ["F", "8h", 0.2026, 0.2026, 0]], "relaxed_in": "r²SCAN", "starting_structure": "a calculated one from the Alexandria database"}, "ground_state": {"method": "r²SCAN", "program": "dft", "energy_above_hull_meV_per_atom": 18, "band_gap_eV": 0.43, "magnetic_order": "ferromagnetic", "kind_of_order_is_decided_in_this_method": false}, "notes_on_the_results": {"notes": ["Both edges belong to the minority spin.", "The remaining notes are on the crystal's structure and ground state.", "The magnetic order is undecided, since the lowest states are too close to rank with confidence.", "The gap depends on the order: in r²SCAN and on the same k-points, another state, with opposed spins and no net moment, has a gap that is 0.07 eV wider.", "The ground state leaves out spin–orbit coupling, which is strong on Rh, and can change or remove the moments, and with them the order and any gap."]}, "run_times": {"this_property": ["HSE06 single point with band energies (9 atoms, 45 k-points, bands at 5 k-points, spin-polarised): 30 s on 16 vCPUs (Intel Xeon)."]}}